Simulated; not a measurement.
{"formula": "Eu2AlH7", "space_group": "C2/c", "property": "band gap", "method": {"name": "HSE06, without phonons or spin–orbit coupling", "program": "our DFT code", "known_error": "In our tests on three rock-salt chalcogenides of divalent europium, HSE06's gap was 1 to 1.5 eV narrower than the measured one, and we have no test on its other compounds."}, "notes": ["The least direct gap is taken within one spin.", "With divalent europium this gap depends on the code: VASP's is usually about 0.3 eV narrower than our DFT code's.", "HSE06's band edges were sought on its k-mesh, at points where the ground state's bands lie at or near their edges, and where its own levels pointed to a narrower gap. So a place that symmetry doesn't fix is usually taken from those bands, and is only rough.", "HSE06 with spin–orbit coupling isn't set up here for magnets.", "Coordinates of k are in the reciprocal axes of the conventional cell.", "The remaining notes are on the crystal's structure and ground state.", "r²SCAN can make the volume of a compound of divalent Eu 5% too small.", "r²SCAN puts europium's filled 4f states too high, so the real gap may be much wider than r²SCAN's.", "r²SCAN can choose the wrong magnetic order, or give one to a crystal that really has none."], "structure": {"cell": {"a": 13.266, "b": 9.534, "c": 7.785, "beta": 115.54}, "sites": [["Eu", "8f", 0.0937, 0.1733, 0.0193], ["Eu", "8f", 0.1366, 0.4292, 0.4779], ["Al", "8f", 0.1724, 0.1475, 0.6894], ["H", "8f", 0.0596, 0.4001, 0.1285], ["H", "8f", 0.072, 0.0395, 0.702], ["H", "8f", 0.0849, 0.1776, 0.4516], ["H", "8f", 0.0939, 0.2914, 0.7252], ["H", "8f", 0.2323, 0.2391, 0.3333], ["H", "8f", 0.2402, 0.0014, 0.6636], ["H", "8f", 0.2461, 0.3572, 0.0703]], "relaxed_in": "r²SCAN", "starting_structure": "a guess, made by putting other elements into another crystal's structure, and relaxing or resizing it with learned potentials"}, "values": {"band_gap_eV": 2.01, "gap_type": "indirect", "valence_top_at": "near k = (0.11, 0, −0.5)", "conduction_bottom_at": "near k = (0, 0.67, 0)", "least_direct_gap_eV": 2.08, "least_direct_gap_at": "Γ", "band_gap_with_spin_orbit_eV": null}, "ground_state": {"method": "r²SCAN", "program": "our DFT code", "energy_above_hull_meV_per_atom": 0, "band_gap_eV": 0.47, "magnetic_order": "ferromagnetic"}, "notes_on_the_results": {"notes": ["Both edges belong to the majority spin."]}, "run_times": {"this_property": ["Our DFT code, HSE06 single point with band energies (40 atoms, 18 k-points, bands at 7 k-points, spin-polarised): 2.6 min on 16 vCPUs (Intel Xeon)."]}}